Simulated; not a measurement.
{"formula": "HgGa2Te2S2", "space_group": "C2", "property": "relaxed structure and formation energy", "method": {"name": "r²SCAN+rVV10", "program": "dft"}, "notes": ["A learned potential took the relaxation's first steps, and DFT finished it. No distortion of lower symmetry was looked for, except any that an order of spins or orbitals brings, so the crystal may be unstable against one.", "The values with spin–orbit coupling rest on a further run, with no atom moved. All the others leave it out.", "The hull is built from a list of measured and predicted phases of these elements, in the same method. Most of those were relaxed by a learned potential and then loosely by DFT, which in a few left the potential's cell as it was.", "A label such as Ga1 counts that element's sites, in the structure's order.", "Our list of phases has no other structure of this formula, so none was compared.", "Without spin–orbit coupling, a narrow gap in r²SCAN+rVV10 of a compound of Sb, Te, Hg or Tl can be too wide as well as too narrow."], "structure": {"cell": {"a": 8.17, "b": 10.771, "c": 5.843, "beta": 132.31}, "sites": [["Hg", "2a", 0, 0, 0], ["Ga", "2a", 0, 0.514, 0], ["Ga", "2b", 0, 0.7371, 0.5], ["Te", "4c", 0.2098, 0.359, 0.4662], ["S", "4c", 0.2147, 0.6367, 0.9699]], "relaxed_in": "r²SCAN+rVV10", "before_relaxation": {"source": "a calculated one from the Open Quantum Materials Database", "space_group": "C2", "cell": {"a": 8.257, "b": 11.044, "c": 5.894, "beta": 132.05}, "sites": [["Hg", "2a", 0, 0, 0], ["Ga", "2a", 0, 0.5123, 0], ["Ga", "2b", 0, 0.736, 0.5], ["Te", "4c", 0.2107, 0.359, 0.4678], ["S", "4c", 0.2125, 0.6351, 0.9672]]}}, "values": {"formation_energy_eV_per_atom": -0.487, "energy_above_hull_meV_per_atom": 51, "cohesive_energy_eV_per_atom": 3.05, "band_gap_eV": 1.08, "gap_is_direct": false, "least_direct_gap_eV": 1.15, "density_g_per_cm3": 5.76, "volume_Å3_per_atom": 27.16, "magnetic_order": "none", "formation_energy_with_spin_orbit_eV_per_atom": -0.488, "band_gap_with_spin_orbit_eV": 0.99, "least_direct_gap_with_spin_orbit_eV": 1.06, "dimensions_of_bonding": 3, "is_polar": true, "nearest_neighbours_Å": {"Ga–S": 2.3, "Ga–Te": 2.6, "Hg–S": 2.66}, "neighbours": {"Hg": "2 S at 2.66 Å and 2 Te at 2.77 Å [HgS₂Te₂ tetrahedron, angles 100 to 115°]", "Ga1": "2 S at 2.30 Å (110° apart) and 2 Te at 2.62 Å [GaS₂Te₂ tetrahedron, angles 101 to 117°]", "Ga2": "2 S at 2.30 Å (124° apart) and 2 Te at 2.60 Å [GaS₂Te₂ tetrahedron, angles 103 to 124°]", "Te": "2 Ga at 2.60 and 2.62 Å and 1 Hg at 2.77 Å", "S": "2 Ga at 2.30 Å (111° apart) and 1 Hg at 2.66 Å"}, "shortest_distances_of_other_pairs_Å": {"Ga–Ga": 3.78, "Hg–Ga": 3.96}, "lowest_mixture_of_other_formulas": [{"formula": "Ga2TeS2", "space_group": "I4_1md", "share_of_atoms": 0.714, "formation_energy_eV_per_atom": -0.69, "structure_is_from": "the Materials Project"}, {"formula": "HgTe", "space_group": "F-43m", "share_of_atoms": 0.286, "formation_energy_eV_per_atom": -0.161, "structure_is_from": "the Materials Project"}], "energy_above_that_mixture_meV_per_atom": 51}, "notes_on_the_results": {"notes": ["Through its 2 Te and 2 S, Hg shares corners with 8 Ga. Through its 2 Te and 2 S, each Ga shares corners with 4 Hg and 4 Ga (Ga–S/Te–Ga 109 to 111°).", "The formation energy is relative to solid Hg, α-Ga, trigonal Te and orthorhombic S₈.", "No moments survive from a start with parallel spins.", "The band gap is indirect, from Γ to the zone-boundary point k = (1, 0, −0.5). The least direct gap lies at Γ. Here k is in the reciprocal axes of the conventional cell."], "on_the_method": {"known_error": "On compounds with a large volume per atom in our tests, it missed measured formation enthalpies by 0.06 eV per atom and volumes by 1.7% on average. Its competing phases and elements may have used any of our builds. Put on one zero, their energies agreed within 0.13 meV per atom in nine of ten, but about one magnetic run in fifty ended in another state."}}, "run_times": {"relaxation_and_ground_state": ["The learned potential PET-MAD, first guess at the structure, which DFT may not use (7 atoms): 9 s on 4 vCPUs (AMD EPYC).", "r²SCAN+rVV10 single point, 3 runs (7 atoms): from 8 s (36 k-points) to 28 s (60 k-points, spin-polarised) on 4 vCPUs (Intel Xeon), summing to 58 s.", "r²SCAN+rVV10 relaxation (7 atoms, 60 k-points, 7 steps): 25 s on 4 vCPUs (Intel Xeon).", "r²SCAN+rVV10 single point with band energies (7 atoms, 60 k-points, bands at 104 k-points): 11 s on 16 vCPUs (Intel Xeon).", "r²SCAN+rVV10 single point with band energies (7 atoms, 60 k-points, bands at 10 k-points): 20 s on 4 vCPUs (Intel Xeon).", "r²SCAN+rVV10+SOC single point with band energies (7 atoms, 36 k-points, bands at 9 k-points): 12 s on 16 vCPUs (Intel Xeon).", "Together these used 14 vCPU-minutes."]}}